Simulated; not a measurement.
{"formula": "CdZnSe2", "space_group": "R3m", "property": "Pockels effect", "method": {"name": "r²SCAN perturbation theory for χ⁽²⁾, the Raman tensors and the Born charges, and r²SCAN+rVV10 finite displacements for the vibrations at Γ, in a clamped cell at 0 K and at low optical frequency", "program": "The DFT code, with our own scripts for combining those by Veithen, Gonze and Ghosez's formula", "known_error": "In our tests on three crystals whose gaps in r²SCAN are under 1.5 eV, CdSe's r was 0.9 times the measured one, GaAs's 1.4 times, and CuCl's had the wrong sign."}, "notes": ["r is in Voigt's notation, with x along a and z along c. Symmetry gives the entries that aren't listed, and all change sign in the inverted crystal.", "Each largest value is over all polarisations of the light and directions of the field. The field's sense, which isn't given, is the one that makes r positive, and its parts' signs follow that.", "A field E changes the refractive index n by −n³rE/2.", "The remaining notes are on the crystal's structure and ground state.", "The gap in r²SCAN+rVV10 is typically 20 to 30% too narrow, by our tests."], "values": {"largest_r_pm_per_V": 4.24, "largest_n3r_pm_per_V": 72.2, "largest_n3r_over_the_permittivity_along_the_field_pm_per_V": 7.5, "of_the_largest_r": {"light_polarised": "along c", "field": "along c", "electrons_part_pm_per_V": 3.87, "ions_part_pm_per_V": 0.37, "clamped_permittivity_along_the_field": 9.63, "vibrations_that_give_most": [{"frequency_cm-1": 214, "part_pm_per_V": 0.35, "kinetic_energy": "60% on Se and 40% on Zn"}, {"frequency_cm-1": 150, "part_pm_per_V": 0.28, "kinetic_energy": "45% on Cd, 30% on Zn and 24% on Se"}, {"frequency_cm-1": 186, "part_pm_per_V": -0.25, "kinetic_energy": "69% on Se, 21% on Cd and 11% on Zn"}]}, "r_pm_per_V": {"r33": -4.24, "r22": 2.33, "r51": 1.51, "r13": 1.23}, "electrons_parts_pm_per_V": {"r33": -3.87, "r22": 1.84, "r51": 1.1, "r13": 1.12}, "ions_parts_pm_per_V": {"r33": -0.37, "r22": 0.49, "r51": 0.41, "r13": 0.11}, "refractive_indices_for_light_polarised": {"across c": 2.55, "along c": 2.573}}, "structure": {"cell": {"a": 4.135, "c": 20.51}, "sites": [["Cd", "3a", 0, 0, 0], ["Zn", "3a", 0, 0, 0.4974], ["Se", "3a", 0, 0, 0.1282], ["Se", "3a", 0, 0, 0.6161]], "relaxed_in": "r²SCAN+rVV10", "starting_structure": "a calculated one from the Materials Project"}, "ground_state": {"method": "r²SCAN+rVV10", "program": "dft", "energy_above_hull_meV_per_atom": 27, "magnetic_order": "none"}, "notes_on_the_results": {"notes": ["The electrons' response keeps r²SCAN's own gap, which is about 1.2 eV on its k-mesh, though a mesh can miss the band edges. The cell is clamped, as above its acoustic resonances, so the part that a piezoelectric strain adds is left out.", "The product n³r is largest for about the same light and field as r.", "The ratio of n³r to the clamped permittivity along the field is largest for about the same light and field as r.", "The remaining notes are on the crystal's structure and ground state.", "Another structure of this formula, one built by analogy in space group I-42d, lies 23 meV per atom below the crystal."]}, "run_times": {"this_property": ["r²SCAN DFPT Raman tensors and χ⁽²⁾ with their ground state (4 atoms, 6×6×6 k-mesh, 13×13×13 k-mesh for the density and further k-points of its own for the field's response): 3.1 min on 16 vCPUs (AMD EPYC).", "r²SCAN+rVV10 finite-difference Γ-point phonons with their ground state (4 atoms, 256 k-points): 21 s on 16 vCPUs (AMD EPYC).", "r²SCAN DFPT permittivity and Born charges with their ground state (4 atoms, 256 k-points, 864-point k-mesh for the density and further k-points of its own for the field's response): 67 s on 4 vCPUs (AMD EPYC).", "Together these used 60 vCPU-minutes."]}}